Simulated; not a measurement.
{"formula": "Ta3NiB3", "space_group": "Cmcm", "property": "Bader charges", "method": {"name": "r²SCAN, with Bader's analysis of the density", "program": "our DFT code", "known_error": "In our tests on over 100 crystals, our DFT code's and VASP's mean charges of an element differed by 0.01 e in the median, and by about 0.3 e at most, in perchlorates, where our DFT code's match a calculation with all the electrons."}, "notes": ["Sites are numbered by element in the order of the structure's list, and are given only where an element's atoms differ by 0.05 e or more.", "A Bader charge is not an oxidation state: in a salt it's usually smaller, and in an alloy it also counts how the atoms share the space.", "Our own script averages the atoms' charges, and gives any maximum of the density on a bond between two like atoms of a non-metal or metalloid to those atoms.", "Electrons between the atoms, as in an electride, count as an atom's unless the density has a maximum there.", "The values leave out spin–orbit coupling."], "values": {"mean_charges_e": {"Ta": 1.26, "Ni": -0.49, "B": -1.09}, "charges_of_unlike_sites_e": {"Ta1": 1.22, "Ta2": 1.27, "B1": -1.17, "B2": -1.05}, "mean_basin_volumes_Å3": {"Ta": 12.6, "Ni": 11.2, "B": 9.5}}, "structure": {"cell": {"a": 3.264, "b": 8.637, "c": 10.992}, "sites": [["Ta", "4c", 0, 0.0008, 0.25], ["Ta", "8f", 0, 0.2913, 0.1041], ["Ni", "4a", 0, 0, 0], ["B", "4c", 0, 0.7081, 0.25], ["B", "8f", 0, 0.4116, 0.6058]], "relaxed_in": "r²SCAN", "starting_structure": "a calculated one, made by putting other elements into a structure from the Materials Project or the Crystallography Open Database and relaxing it with the learned potential PET-OMat"}, "ground_state": {"method": "r²SCAN", "program": "our DFT code", "energy_above_hull_meV_per_atom": 20, "magnetic_order": "none"}, "run_times": {"this_property": ["Our DFT code, r²SCAN single point with Bader charges (14 atoms, 648 k-points): 23 s on 16 vCPUs (AMD EPYC)."]}}